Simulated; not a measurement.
{"film": "amorphous InGaZnO₄", "guest": "Tl", "charge": "+1", "method": "Plane-wave PAW DFT in our DFT code, at Γ, in fixed periodic cells with one added atom of the guest. Many starts were proposed by a learned potential, and r²SCAN found every structure here, with a cutoff of 330 eV, coarse grids and a held total spin. Energies are single points at those structures, with a free spin and the program's search for lower electronic states, in r²SCAN, r²SCAN+rVV10 and PBEsol at 570 eV, and in HSE06 and DD-PBE0 at 510 eV. (The cutoffs are smooth, and the program's warnings quote their upper ends, 10% higher.) Another method may prefer another site, spin or path than r²SCAN's. DD-PBE0 is PBE0 with 1/ε∞ of exact exchange, here 0.25. A full shell with a wide gap was tested for a magnetic state only in r²SCAN. There is no spin–orbit coupling, and no thermal or zero-point term. A cell's highest filled and lowest empty Kohn–Sham levels are given where they lie at the guest, shifted for its images, which can put them outside the gap.", "cells": "The film is modelled by 6 periodic cells, with no surface, which were chosen from 8 for a low energy and a wide gap. First the learned potential PET-MAD-S 1.6 quenched them from the melt at a median rate of about 60 K/ps, with springs to keep hot anions from pairing. r²SCAN, in an earlier build of our DFT code, then aged each by keeping whichever of over 100 local disturbances lowered it, and r²SCAN+rVV10 relaxed it to zero stress. This record uses 3 of them.", "check_against_measurements": "This film and charge haven't been checked. In the method's main check, which it missed, singly charged ions' barriers in SiO₂ and As₂Se₃ were about a quarter too low. Six looser comparisons were from 56% too low to 31% too high, and four disputed or doubtful measurements were missed by factors of 2 to 9.", "known_errors": "Cells' barriers scatter by a median 21% of their mean. A missed chain leaves a barrier too high, and a missed site too low. Searched twice as hard from another seed, 11 barriers under 2.8 eV moved by a mean of 7% (37% at worst). Higher ones are usually too high: 11 moved by a mean of 12% (39% at worst), mostly downwards. The RPA, at r²SCAN's structures, differed from 113 full shells' barriers by a mean of 4%, and VASP's r²SCAN from 14 barriers by 1%. In cells four times as large, 9 barriers at charge +1 moved by a mean of 1.4%, and 3 other saddles weren't found again. Real films have rarer and deeper traps, and other defects, than a few small cells do.", "film_alone": {"atoms_in_a_cell": {"Ga": 15, "In": 15, "O": 60, "Zn": 15}, "density_g_per_cm3": 6.12, "r²SCAN_permittivity_at_Γ_as_a_median_of_three_cells": {"static": 12.6, "optical": 3.97}, "gap_at_Γ_eV": {"r²SCAN": 1.51, "r²SCAN+rVV10": 1.47, "PBEsol": 0.96, "HSE06": 2.66, "DD-PBE0": 3.38}}, "definitions": "A cell's barrier is the highest top on the lowest chain of hops found that takes the guest from its lowest site to a site at least 10 Å away, and counts from the lowest site. The search, in r²SCAN, pulled the guest from the low sites in many directions, ran elastic bands between some of them, converged the saddles that mattered, and relaxed to both sides of each. The other methods were run only at the first site and r²SCAN's one or two highest tops, so they can miss their own highest. It's that atom's own barrier, with no field and no other defect. The charge is the whole cell's, and the barrier has no correction for its images. The film's strain energy is that of its atoms as they stand, with the guest taken away, over the untouched film. Its lasting change compares the last site with the first, each emptied and relaxed. Two of the film's atoms count as bonded up to 0.33 Å over their covalent radii's sum, unless both are Si, Ge, B or P and they share two or more N, O or C neighbours. A bond is listed as broken or made only if their distance also changes by over 0.5 Å, and a metal's contacts with metals, Si or Ge aren't listed.", "this_charge's_mean_energy_over_the_stablest_at_mid-gap_eV": {"HSE06": 0.87}, "methods_spread_percent_of_r²SCAN's": 3, "methods_agree_on_the_cells'_order": false, "rates": {"about": "log₁₀ of the rate a second of such a move, from each method's mean barrier, with an assumed prefactor of 10¹³ a second, no field, and the film and the charge unchanged. An error of 0.2 eV is 1.5 powers of ten at 400 °C.", "100 °C": {"r²SCAN": -22.4, "r²SCAN+rVV10": -22.5, "PBEsol": -21.4, "HSE06": -21.3, "DD-PBE0": -21.4, "r²SCAN's_slowest_and_fastest_cells": [-26.2, -16.2]}, "400 °C": {"r²SCAN": -6.6, "r²SCAN+rVV10": -6.7, "PBEsol": -6.1, "HSE06": -6.0, "DD-PBE0": -6.1, "r²SCAN's_slowest_and_fastest_cells": [-8.7, -3.2]}}, "doubts": ["Some of these results are doubtful; see the notes after them."], "notes_on_the_results": {"doubts": ["At the highest top in cell 1, in r²SCAN, r²SCAN+rVV10, PBEsol, HSE06 and DD-PBE0, an electron lies in the film, away from the guest.", "At the highest top in cell 1, the program questions the state or energy in HSE06 and DD-PBE0 (gap_may_close).", "At the lowest site in cell 2, in r²SCAN, r²SCAN+rVV10, PBEsol, HSE06 and DD-PBE0, an electron lies in the film, away from the guest.", "At the lowest site in cell 2, the program questions the state or energy in HSE06 and DD-PBE0 (gap_may_close).", "In the single step over the highest top in cell 3, one of the film's atoms moves 1.1 Å, and the guest only 0.5 Å. That may be what frees the guest, or a lower chain may avoid it."]}, "run_times": ["further relaxations at one charge, in r²SCAN at the searches' cutoff, in our DFT code, 3 runs (106 atoms): 1,056 to 3,103 s each on 8 vCPUs (AMD EPYC, Intel Xeon).", "a stretch of the search for hops, in r²SCAN at the searches' cutoff, in our DFT code, 10 runs (106 atoms): 1,859 to 7,926 s each on 16 vCPUs (AMD EPYC, AMD EPYC 9R45, Intel Xeon, Intel Xeon 6975P-C, Intel Xeon Platinum 8488C).", "searches for saddles and their ends with a learned potential, and not DFT, 8 runs (106 atoms): 265 to 704 s each on one shared H100.", "saddles from proposed paths, in r²SCAN at the searches' cutoff, in our DFT code, 3 runs (106 atoms): 1,904 to 6,425 s each on 8 vCPUs (Intel Xeon).", "single points in r²SCAN, with the search for lower states, in our DFT code, 13 runs (105 to 106 atoms): 84 to 1,261 s each on 8 vCPUs (AMD EPYC, AMD EPYC 9755, Intel Xeon).", "single points in r²SCAN, then r²SCAN+rVV10, then PBEsol, with the search for lower states, in our DFT code, 9 runs (106 atoms): 100 to 1,346 s each on 8 vCPUs (AMD EPYC, AMD EPYC 9755, Intel Xeon).", "single points in HSE06, then DD-PBE0, with the search for lower states, in our DFT code, 9 runs (106 atoms): 16 to 44 s each on one H100.", "relaxations of the film with the guest taken out, in r²SCAN at the searches' cutoff, in our DFT code, 4 runs (105 atoms): 186 to 281 s each on 4 vCPUs (AMD EPYC, AMD EPYC 9755).", "a stretch of the search for hops, in r²SCAN at the searches' cutoff, in our DFT code, 3 runs (106 atoms): 364 to 2,437 s each on one H100.", "saddles from proposed paths, in r²SCAN at the searches' cutoff, in our DFT code (106 atoms): 242 s on one H100."]}